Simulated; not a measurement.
{"formula": "NaGdTiO4", "space_group": "P4/nmm", "property": "band gap and magnetic moments under pressure", "method": {"name": "r²SCAN, from cells of slightly less and more volume with the shape and atoms relaxed, at 0 K", "program": "dft", "known_error": "In our tests of r²SCAN on nine mostly stiff crystals without moments, the gap's dE/d ln V was on average 1.0 eV from the measured one and its dE/dP 7 meV per GPa, though a soft crystal's error per GPa can be many times that, and those tests say nothing of a magnet's slopes."}, "notes": ["The remaining notes are on the crystal's structure and ground state.", "A real form can lie above another if it is made at high pressure or temperature. DFT can also misrank two forms, as r²SCAN puts rutile above anatase, and hcp Co above bcc.", "The gap in r²SCAN is typically 20 to 30% too narrow, by our tests.", "r²SCAN can choose the wrong magnetic order, or give one to a crystal that really has none."], "structure": {"origin_choice": 2, "cell": {"a": 3.7, "c": 12.826}, "sites": [["Na", "2c", 0.25, 0.25, 0.0828], ["Gd", "2c", 0.25, 0.25, 0.3939], ["Ti", "2c", 0.25, 0.25, 0.7678], ["O", "2c", 0.25, 0.25, 0.5672], ["O", "2c", 0.25, 0.25, 0.9044], ["O", "4f", 0.75, 0.25, 0.2709]], "relaxed_in": "r²SCAN", "starting_structure": "a calculated one from the Materials Project"}, "values": {"gap_slope_with_pressure_meV_per_GPa": 13.0, "gap_slope_with_log_volume_eV": -1.63, "least_direct_gap_slope_with_log_volume_eV": -3.27, "log_moment_slope_with_log_volume": 0.01, "hydrostatic_bulk_modulus_GPa": 126}, "ground_state": {"method": "r²SCAN", "program": "dft", "energy_above_hull_meV_per_atom": 21, "band_gap_eV": 2.97, "magnetic_order": "antiferromagnetic"}, "notes_on_the_results": {"notes": ["With 2% less and more volume (steps of 0.02 in ln V), and the shape and atoms relaxed, in the same magnetic order, the pressure changes by +2.63 and −2.39 GPa, which is a bulk modulus of 126 GPa. Each 1% of volume changes a by 0.32% and c by 0.37%.", "The r²SCAN gap changes by +33 meV when squeezed and by −32 meV when stretched, so dE/d ln V is −1.63 eV and dE/dP is 13.0 meV per GPa.", "The least direct gap changes by +65 meV when squeezed and by −66 meV when stretched, so its dE/d ln V is −3.27 eV and its dE/dP is 26.1 meV per GPa.", "The integral of the spin density's size, which is 1.01 μB per atom, changes by −0.03% when squeezed and by +0.03% when stretched, so d ln m/d ln V is 0.01.", "The remaining notes are on the crystal's structure and ground state.", "Another structure of this formula, one from the Materials Project in space group Pbcm, lies 7 meV per atom below the crystal."]}, "run_times": {"this_property": ["r²SCAN relaxation in a fixed cell, 5 runs (14 atoms, 196 k-points, spin-polarised): from 24 s (3 steps) to 53 s (6 steps) on 16 vCPUs (Intel Xeon), summing to 2.8 min.", "r²SCAN single point with band energies, 3 runs (14 atoms, 196 k-points, bands at 25 k-points, spin-polarised): 18 to 26 s each on 16 vCPUs (Intel Xeon), summing to 62 s.", "Together these used 62 vCPU-minutes."]}}